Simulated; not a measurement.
{"property": "XPS core-level shifts at a defect", "host": "Hf₀.₅Zr₀.₅O₂ in hafnia's polar orthorhombic form, with Hf and Zr in alternate (001) planes", "formula": "HfZrO4", "space_group": "Pc", "defect": "Au on a site of Hf", "symbol": "Au_Hf(+1)", "charge": 1, "series": ["Core-level shifts of Au in Hf₀.₅Zr₀.₅O₂ in hafnia's polar orthorhombic form, with Hf and Zr in alternate (001) planes"], "method": "Every value is calculated by DFT, and not measured, in the plane-wave PAW program VASP 6.6.1. The cell has 144 sites, on a lattice from r²SCAN in our DFT code, with one mean-value k-point, a cutoff of 410 eV and the PAW files Au, Hf_sv_GW, O and Zr_sv. The start is the lowest state of this charge in an earlier search of many sites, shapes and spins, in r²SCAN and HSE06. Its relaxation is in the meta-GGA r²SCAN, as a closed shell. That state's bonds, charges and core levels are used to choose at most three atoms, within 5.5 Å of the defect. On that structure, r²SCAN, the screened hybrid HSE06 and the GGA PBEsol give each one's binding energy as the difference of two total energies (ΔSCF), without and with a whole core hole. Its electron leaves the cell, the valence electrons relax, and the atoms and the other core electrons are held. The hole has no spin, and there is no spin–orbit coupling. Such an energy holds a constant of the PAW file, so only its shift is given, from a reference in the same supercell. Our own code aligns each cell with the perfect one by its far atoms' core levels, and takes out the potential of a charged defect's images, as Kumagai and Oba's point charges (Phys. Rev. B 89, 195205) in the crystal's calculated static permittivity. Bader charges are from critic2, with the smooth valence density summed in the whole density's basins, so they can differ from all-electron ones. The warm-ups start from neutral atoms' density, which in a charged cell draws a harmless warning from VASP's mixer (BRMIX).", "definitions": "A positive shift is to a higher binding energy. It's that between two peaks of one sample, with one Fermi level, in the limit of few defects. A defect that moves the Fermi level also moves all the peaks together, which isn't counted. A charged defect's own potential is counted, with no screening by free carriers or by a nearby defect of the other sign. The initial-state part is from the Kohn–Sham core level in the ground state, and the screening part is the rest, which is negative where the electrons screen the hole better than at the reference. The final state is the one that an SCF with a closed shell reached, and there are no satellites, widths or intensities. Few atoms lie beside a dilute defect, so a shift doesn't show that its peak could be seen. A small v is a vacancy.", "lab_check": "This method missed its lab check, whose mark was a mean miss of 25%. On 36 shifts of a host's atom with one or two known bonds changed, r²SCAN's mean miss was 0.63 eV, or 56% of the measured shifts' mean size (59% in HSE06 and 52% in PBEsol). Of the 34 that were measured at 0.3 eV or more, it gave 33 the right sign and 1 almost no shift, but it gave the smaller shift of Si–H in silicon the wrong sign. All are lines of O, C, Si, Ge or As, so no metal's line was checked, and none was measured at a lone defect in a bulk crystal. They are of the same bond at a surface, at an interface or in a film, where its strain, screening and charge differ. Our shift was too large in 13 of the 14 where our defect was charged (mostly O–H), and too small in 15 of the 22 where it was neutral. On 6 shifts between two forms of a guest, mostly in heavily doped or implanted samples, r²SCAN's mean miss was 2.55 eV (89%), with every sign right. Most of that miss is from two shifts in SiO₂ between forms of opposite charge, which it made about 2.5 times too large.", "known_error": "In our tests in r²SCAN, a cell about twice as large moved 35 shifts at 16 charged defects by a mean 0.02 eV (1.5% of their mean size) and at most 0.08, and 12 shifts at 6 neutral ones by a mean 0.04 eV (6%) and at most 0.15, at a deep defect in silicon. A cutoff of 600 eV with harder PAW files for the light elements moved 20 shifts by a mean 0.01 eV (0.7%). Like atoms' core levels in the perfect cells differ by up to 0.04 eV, and mostly by under 0.01, so a shift of under 0.1 eV means little. Searching 47 defects again, with three times the random moves, found a state that was over 0.1 eV lower at 5 of their 154 stable charges (3%), all in oxides.", "notes": ["Au's PAW file holds its 5s and 5p shells frozen. It wasn't tested, but in our tests on gas molecules such files made W's and Pt's 4f shifts 31 and 4% larger than all-electron ΔSCF's in PySCF."], "lines": [{"line": "Au 4f", "atom": "Au1", "which": "the defect's own Au", "neighbours_in_r²SCAN": "6 O at 2.00 to 2.09 Å", "Bader_charge_in_r²SCAN_e": 1.59, "against": "the line of Au_Hf(-3) in the same crystal", "note": "With the hole the lowest empty level lies only 0.18 eV in r²SCAN and 0.14 eV in PBEsol above the highest filled one, at this k-point. So some charge may have fallen towards that hole, or another final state may lie close by, and this shift is less sure.", "shift_eV": {"r²SCAN": 4.56, "HSE06": 5.26, "PBEsol": 4.21}, "agreement_between_methods": "The three methods agree on the sign. They span 1.05 eV, or 22% of their mean size.", "parts_in_r²SCAN_eV": {"initial_state": 5.85, "screening": -1.29}, "alignment_and_images_included_in_r²SCAN_eV": 0.54, "reference_sites_in_r²SCAN": [{"neighbours": "4 O at 2.02 to 2.61 Å and 1 Zr at 2.84 Å", "Bader_charge_e": 0.44}]}, {"line": "O 1s", "atom": "O3", "which": "the O whose bonds the defect changes most, or one of several such, which is on or near a site of its own, 2.0 Å from the nearest part of the defect", "neighbours_in_r²SCAN": "1 Au at 2.01 Å and 2 Zr at 2.07 to 2.23 Å", "Bader_charge_in_r²SCAN_e": -1.05, "against": "the line of O on the same kind of site in the perfect crystal", "no_value": {"r²SCAN": "With the core hole, the far atoms feel about half of the usual charge or less, by a rough test of ours. So unless a filled defect level is only polarised, the valence band may have given the defect much of an electron, leaving a hole spread over the cell, whose energy this cell can't give."}}, {"line": "O 1s", "atom": "O8", "which": "of the O at and around the defect, the one with the largest negative initial-state shift, which is on or near a site of its own, 2.9 Å from the nearest part of the defect", "neighbours_in_r²SCAN": "1 Hf at 2.02 Å and 2 Zr at 2.02 to 2.14 Å", "Bader_charge_in_r²SCAN_e": -1.26, "against": "the line of O on the same kind of site in the perfect crystal", "shift_eV": {"r²SCAN": -0.46, "HSE06": -0.49, "PBEsol": -0.44}, "shift_from_the_mean_line_of_all_its_sites_eV": {"r²SCAN": -0.24, "HSE06": -0.24, "PBEsol": -0.21}, "agreement_between_methods": "The three methods agree on the sign. They span 0.05 eV, or 11% of their mean size.", "parts_in_r²SCAN_eV": {"initial_state": -0.45, "screening": -0.01}, "alignment_and_images_included_in_r²SCAN_eV": 0.11, "reference_sites_in_r²SCAN": [{"share": 0.25, "neighbours": "2 Hf at 2.12 to 2.24 Å and 2 Zr at 2.15 to 2.26 Å", "Bader_charge_e": -1.34, "shift_from_the_mean_eV": 0.21}, {"is_this_atom's": true, "share": 0.25, "neighbours": "2 Hf at 2.13 to 2.25 Å and 2 Zr at 2.13 to 2.26 Å", "Bader_charge_e": -1.34, "shift_from_the_mean_eV": 0.23}, {"share": 0.25, "neighbours": "2 Hf at 2.04 to 2.13 Å and 1 Zr at 2.17 Å", "Bader_charge_e": -1.32, "shift_from_the_mean_eV": -0.22}, {"share": 0.25, "neighbours": "2 Zr at 2.04 to 2.16 Å and 1 Hf at 2.13 Å", "Bader_charge_e": -1.32, "shift_from_the_mean_eV": -0.22}]}], "structure_in_r²SCAN": {"shape": "One Au lies 0.33 Å from a 7-fold site of Hf, with 6 O at 2.00 to 2.09 Å.", "largest_force_eV_per_Å": 0.03, "triplet_above_the_closed_shell_at_this_structure_and_k_point_eV": 1.58, "nearest_and_most_shifted_atoms": {"columns": "atom, x, y and z (Å from the defect's middle), Bader charge (e), and initial-state shift (eV; Au 4f, Hf 4f, O 1s and Zr 3d) from its own site in the perfect crystal, or for one of the defect's own atoms from its reference", "rows": ["Au1 0.000 0.000 0.000 +1.59 +5.85", "O2 1.552 0.939 -0.854 -1.07 +1.31", "O3 0.237 0.916 1.772 -1.05 +1.38", "O4 1.061 -1.374 1.036 -1.10 +1.42", "O5 -1.048 1.520 -0.878 -1.08 +1.00", "O6 -1.514 -1.032 0.938 -1.11 +0.97", "O7 0.687 -1.312 -1.478 -1.13 +0.90", "O8 -2.021 -1.243 -1.616 -1.26 -0.45", "Zr9 2.162 -0.028 2.398 +2.67 +0.26", "O10 -2.352 1.665 1.623 -1.31 +0.18", "Zr11 -0.564 -2.438 2.330 +2.68 +0.17", "Zr12 2.064 -0.067 -2.778 +2.67 +0.19", "Hf13 2.442 -2.455 -0.229 +2.65 +0.22", "Hf14 2.423 2.717 -0.201 +2.66 +0.17", "O15 0.309 0.930 -3.514 -1.31 +0.14", "Zr16 -0.609 2.712 2.369 +2.67 +0.16", "O17 1.476 0.972 4.136 -1.30 +0.29"]}, "references": {"Au_Hf(-3)": "One Au lies between the sites, with 4 O at 2.02 to 2.61 Å and 1 Zr at 2.84 Å. A 7-fold site of Hf is empty, 1.06 Å from the Au. Of the host's other atoms, these have drawn together: O–Hf from 3.44 to 2.83 Å and Zr–O from 3.23 to 2.50 Å."}, "primitive_cell_Å": ["0.0000 5.0511 0.0000", "-0.0077 0.0000 5.0781", "5.2654 0.0000 -0.0080"], "supercell_matrix": [[-2, 1, -1], [1, -2, -1], [-1, -2, 1]], "nearest_image_Å": 12.5}, "run_times": ["r²SCAN relaxation in VASP, with core levels and a triplet's single point, 2 runs (144 atoms): 1,090 to 1,182 s each on 16 vCPUs (AMD EPYC, Intel Xeon).", "r²SCAN relaxation of the perfect cell in VASP, with core levels (144 atoms): 748 s on 16 vCPUs (AMD EPYC).", "r²SCAN single point in VASP, and its Bader charges in critic2, 3 runs (144 atoms): 183 to 324 s each on 16 vCPUs (AMD EPYC, Intel Xeon).", "r²SCAN single points without a core hole and with each, in VASP, from a semilocal warm-up, 3 runs (144 atoms): 425 to 2,182 s each on 16 vCPUs (AMD EPYC, Intel Xeon).", "HSE06 single point without a core hole, in VASP, from a semilocal warm-up, 3 runs (144 atoms): 1,158 to 1,626 s each on 16 vCPUs (AMD EPYC).", "HSE06 single point with a core hole, in VASP, from a semilocal warm-up, 7 runs (144 atoms): 953 to 1,786 s each on 16 vCPUs (AMD EPYC, Intel Xeon).", "PBEsol single points without a core hole and with each, in VASP, from a semilocal warm-up, 3 runs (144 atoms): 404 to 589 s each on 16 vCPUs (AMD EPYC).", "PBEsol single point without a core hole, in VASP, from a semilocal warm-up (144 atoms): 122 s on 16 vCPUs (AMD EPYC)."]}